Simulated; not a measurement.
{"formula": "CuGa3As2Te2", "space_group": "P-4m2", "property": "large polarons", "method": {"name": "r²SCAN+rVV10, by Fröhlich's model and Feynman's solution of it, from the band masses, the Born charges and the vibrations at Γ, with the response to a field in r²SCAN", "program": "dft", "known_error": "In our tests on six simple semiconductors and halides, the electrons' coupling lay within 20% of the value that follows from measurements in five (listed by Devreese, arXiv:cond-mat/0004497) and was half of it in CuCl (whose measured phonon we took from memory), and holes, edges of d or f bands and compounds of Pb, Bi or Po weren't tested."}, "notes": ["Spin–orbit coupling is left out. Where the edge is made of the p, d or f levels of As or Te, it can change a mass severalfold, and the other values change with the mass.", "Masses are in electron masses, at the polar phonons' energy from each band edge, and α is the Fröhlich coupling. The model leaves out short-range forces, which can trap a carrier whatever its α.", "The remaining notes are on the crystal's structure and ground state.", "The ground state's two gaps alone don't show whether spin–orbit coupling has inverted the bands.", "r²SCAN+rVV10 puts Cu's and Ag's filled d levels too high, so such a compound's gap is typically 0.6 to 1.1 eV too narrow, and can close.", "With spin–orbit coupling a gap in r²SCAN+rVV10 is usually too narrow, unless the bands are inverted, so it needn't be nearer the real one than the gap without."], "caution": "Some of these results are doubtful; see the notes after them.", "values": {"electron_frohlich_coupling": 0.051, "electron_polaron_binding_meV": 1.5, "electron_polaron_mass_m_e": 0.051, "hole_frohlich_coupling": 0.129, "hole_polaron_binding_meV": 3.9, "hole_polaron_mass_m_e": 0.32, "mean_longitudinal_polar_phonon_meV": 30}, "structure": {"cell": {"a": 4.098, "c": 11.733}, "sites": [["Cu", "1a", 0, 0, 0], ["Ga", "1d", 0, 0, 0.5], ["Ga", "2f", 0.5, 0.5, 0.2653], ["As", "2g", 0, 0.5, 0.3822], ["Te", "2g", 0, 0.5, 0.8742]], "relaxed_in": "r²SCAN+rVV10", "starting_structure": "a calculated one, made by putting other elements into a structure from the Materials Project or the Crystallography Open Database and relaxing it with the learned potential PET-OMat"}, "ground_state": {"method": "r²SCAN+rVV10", "program": "dft", "energy_above_hull_meV_per_atom": 16, "magnetic_order": "none"}, "notes_on_the_results": {"notes": ["ε∞ is 12.24 and ε₀ is 14.0, and 1/ε∞ − 1/ε₀, as a mean over directions, is 0.0105. The longitudinal polar modes that screen most lie between 25 and 34 meV.", "Electrons, at Γ: the conductivity mass is 0.051, and α uses ⟨√m⟩² = 0.051. Summed over the polar modes, α is 0.05, and with a mean phonon of 30 meV the length √(ħ/2mω) is 49.8 Å. The polaron is bound by 1.5 meV, and its mass is 0.051. Another valley at X, 0.06 eV further from the gap, is left out.", "Holes, at Γ: the conductivity mass is 0.31, and α uses ⟨√m⟩² = 0.33, over 2 bands. Summed over the polar modes, α is 0.13, and with a mean phonon of 30 meV the length √(ħ/2mω) is 19.6 Å. The polaron is bound by 3.9 meV, and its mass is 0.32. With the band's anisotropy, the coupling is taken to add to the polaron's mass as α = 0.15 would in a round band. By direction and band, the masses run from about 0.047 to 2.2 or more, so one mass stands for them only roughly.", "With so narrow a calculated gap, ε∞ and a light band's mass can be far off, and the polarons' values with them.", "Spin–orbit coupling may invert the bands, and these values, which leave it out, could then be far off."]}, "run_times": {"this_property": ["r²SCAN+rVV10 finite-difference Γ-point phonons with their ground state (8 atoms, 196 k-points): 79 s on 16 vCPUs (AMD EPYC).", "r²SCAN DFPT permittivity and Born charges with their ground state (8 atoms, 196 k-points, further k-points of its own for the field's response): 2.9 min on 4 vCPUs (AMD EPYC 9R45).", "r²SCAN+rVV10 single point with band energies, 4 runs (8 atoms, 128 k-points): from 12 s (bands at 12 k-points) to 19 s (bands at 49 k-points) on 4 vCPUs (AMD EPYC), summing to 57 s.", "Together these used 37 vCPU-minutes."]}}